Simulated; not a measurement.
{"material": "amorphous SiO₂/largely crystalline HfO₂ with an oxide layer of 50% Ga and 50% In, at 10.9×10¹⁴ cations/cm²", "family": "thinner and thicker dipole layers between amorphous silica and largely crystalline hafnia", "design": {"dopant": "In", "codopant": "Ga", "share": 50, "cations": 12}, "added_cations_1e14_per_cm2": {"Ga": 5.44, "In": 5.44}, "method": "Learned potentials made this structure. NEP89 quenched the two films, and PET-MAD relaxed them, and then, with every mass set to 25 u, melted the middle of the stack at 5000 K, held it at 3200 K for 4.5 ps, cooled it to 1400 K in 9 ps and then to 100 K, and relaxed it. r²SCAN at 500 eV (PAW, Γ point, dipole correction) then relaxed it for up to 12 steps, towards 0.12 eV/Å. Atoms tagged 0 stayed where the potentials put them, and those tagged 2 moved as one body. The undoped stacks' and crystalline oxides' values were calculated beforehand in the DFT code, with the same PAW files. A threshold shift is the vacuum step of a blank, which is the same stack with a layer of HfO₂, less this stack's. The blank's layer has as many cations as this one. What HSE06 adds to the blank is taken from a blank with eight. No cell was tested for whether bonds still join the silica to the hafnia.", "check_against_measurements": "At this dose the method failed its check. With La, Al and Y, mean shifts from the blank were 0.37 V off, where predicting no shift gives 0.29, though the three came out in the measured order. From the stack with no layer, which wasn't the check's zero, they were 0.20 V off. The measured values were interpolated or scaled from other doses, and the other elements and quantities are unchecked at this one. No measured shift was compared for Ga. No measured shift was compared for In.", "limits": "There is no silicon channel, gate metal or fixed charge, and the layer was put at the interface by hand. The potentials have no explicit long-range electrostatics. PET-MAD's energies favour large dipoles more than r²SCAN's do, so it probably exaggerates differences between layers. The slab's free faces can set its gap. The melt's height is fixed by an assumed volume for each oxide, which the added thickness mostly repeats.", "note": "This is one small glass. Its step scatters from glass to glass by 0.6 to 1.2 V, depending on the layer, so only the mean of many is a prediction. A state's shares are as the DFT code divides it among the atoms, and another division would give other shares.", "zero_of_the_shifts": "The blank only adds HfO₂ to HfO₂, which should shift nothing, yet its vacuum step lies 0.41 ± 0.05 V from that of the stack with no layer, for an unknown cause. So the zero of these shifts is unsure by about that much, and those from the blank were mostly more negative than the measured ones. This layer's mean shift is negative from the blank and positive from the stack with no layer, so the calculation doesn't show which way it moves a threshold.", "threshold_shift_of_all_cells_V": {"mean": -0.045, "standard_error": 0.074, "cells": 126, "mean_from_the_stack_with_no_layer": 0.359}, "r2SCAN": {"vacuum_step_hafnia_less_silica_eV": -2.417, "slab_gap_eV": 2.77, "highest_filled_state_shares": {"O": 0.96, "Si": 0.02, "Hf": 0.0, "In": 0.01, "Ga": 0.01}, "lowest_empty_state_shares": {"O": 0.56, "Si": 0.03, "Hf": 0.03, "In": 0.28, "Ga": 0.1}, "threshold_shift_V": 1.064, "largest_force_left_eV_per_angstrom": 0.075, "dopants": {"Ga": {"effective_coordination_number": 4.04, "oxygen_bond_angstrom": 1.864, "share_of_its_oxygens_on_Si": 0.38, "share_of_its_oxygens_on_Hf": 0.29}, "In": {"effective_coordination_number": 4.53, "oxygen_bond_angstrom": 2.12, "share_of_its_oxygens_on_Si": 0.52, "share_of_its_oxygens_on_Hf": 0.22}}, "Si_O_Si_bridges": 40, "oxygens_on_one_Si": 16, "O_O_bonds": 0}, "structure_from_the_learned_potentials": {"cell_angstrom": [10.5, 10.5, 30.0], "elements": "O O O O Si Si O Si Si Si Si O O Si O O O O Si O O O Si O O O Si Si O Si Si Si Si O O O O Si O O O Si O Si O O O O Si O O O O O O Si Si O Si O O O O O Si O O O O Si O O Hf O O O O O O O O O O O O O O Hf O Hf O Hf O O Hf O O O O O Hf Hf O Hf O O O O O Hf O Hf Hf Hf O Hf O Hf O Hf O O O O O O Hf Hf Hf O Hf O O O Hf Hf Hf O O O O Hf Hf O In O In In O O Ga Ga In In O O O O O Ga O O O Ga O O O Ga O O In O Ga O", "tags": "111001101011111101001001001001000101011101111011100000110100111010100101112111121122211222112212121121212222222112221212121211122212112121121112111111111111111111111111111111", "positions_angstrom": [[1.58, 3.232, 10.853], [9.599, 7.45, 10.811], [2.851, 3.846, 13.094], [1.158, 9.436, 7.295], [10.282, 9.322, 8.101], [8.129, 8.69, 15.846], [2.019, 1.255, 12.628], [3.871, 9.848, 6.609], [1.736, 2.909, 12.452], [7.702, 5.45, 6.561], [4.127, 0.099, 9.448], [8.429, 5.138, 12.561], [1.01, 5.632, 11.2], [10.049, 8.932, 13.576], [6.47, 8.674, 12.245], [10.25, 7.258, 13.315], [6.388, 6.367, 6.362], [7.273, 2.255, 17.141], [8.786, 3.986, 8.954], [4.925, 8.612, 6.439], [10.314, 4.408, 9.218], [4.45, 1.598, 8.931], [5.206, 7.167, 7.122], [7.953, 9.514, 10.263], [5.641, 7.363, 8.687], [8.546, 9.056, 5.521], [3.381, 0.459, 12.157], [4.771, 2.083, 7.418], [7.656, 3.997, 5.826], [1.226, 4.572, 9.954], [1.164, 9.407, 5.683], [3.706, 4.853, 8.018], [9.131, 0.048, 5.924], [4.807, 4.928, 9.199], [3.899, 6.18, 7.082], [8.033, 3.711, 10.346], [9.299, 10.493, 7.554], [7.319, 4.524, 11.582], [2.25, 4.91, 15.999], [1.522, 8.106, 11.73], [9.624, 7.906, 7.641], [9.412, 9.07, 10.728], [3.02, 0.122, 10.616], [5.747, 6.055, 16.137], [5.45, 9.969, 10.112], [0.422, 7.996, 5.275], [6.933, 0.797, 11.921], [4.092, 7.033, 10.71], [5.292, 6.315, 9.934], [3.931, 3.467, 7.186], [6.352, 2.299, 7.285], [4.395, 0.877, 6.374], [0.125, 0.099, 5.218], [2.744, 9.601, 5.424], [8.686, 9.18, 14.404], [6.062, 1.86, 12.797], [9.46, 7.758, 6.005], [9.76, 9.695, 12.174], [7.792, 2.586, 6.632], [8.871, 6.288, 5.785], [6.43, 5.762, 10.964], [4.895, 4.627, 15.94], [6.413, 3.403, 12.384], [8.246, 1.367, 5.642], [6.663, 9.864, 11.187], [8.867, 2.793, 7.843], [6.192, 1.619, 14.384], [2.251, 5.004, 8.716], [7.91, 5.144, 8.166], [0.363, 7.007, 11.72], [3.472, 9.816, 8.197], [0.005, 9.564, 9.655], [1.862, 2.486, 19.425], [0.44, 2.849, 13.479], [1.483, 9.555, 24.78], [3.194, 9.434, 21.107], [1.936, 1.622, 15.383], [8.338, 7.752, 19.251], [5.803, 9.557, 20.918], [6.725, 6.057, 24.782], [3.198, 0.674, 19.284], [3.529, 4.903, 18.869], [1.797, 7.805, 22.963], [9.54, 9.56, 24.73], [9.537, 6.064, 24.737], [8.563, 4.271, 19.124], [1.0, 4.367, 19.213], [5.578, 0.807, 24.351], [4.328, 4.314, 22.77], [8.169, 6.06, 23.26], [8.608, 0.781, 19.128], [4.631, 7.913, 20.606], [4.327, 0.807, 22.764], [7.053, 4.309, 22.967], [7.3, 5.896, 19.252], [7.052, 0.808, 22.966], [3.222, 6.149, 21.08], [4.283, 6.067, 24.728], [5.755, 6.184, 20.604], [8.47, 5.985, 21.107], [5.581, 4.309, 24.354], [4.669, 0.769, 20.63], [7.051, 7.809, 22.969], [4.665, 4.347, 20.585], [1.8, 0.807, 22.962], [9.58, 0.809, 22.776], [9.539, 2.558, 24.731], [6.726, 9.559, 24.782], [1.798, 4.311, 22.957], [2.915, 9.556, 23.246], [4.284, 9.56, 24.719], [9.825, 0.822, 20.742], [1.852, 9.544, 19.446], [0.335, 0.807, 24.357], [9.579, 4.311, 22.777], [5.577, 7.808, 24.355], [8.436, 9.579, 21.112], [0.336, 4.308, 24.358], [9.368, 4.293, 15.481], [0.333, 7.806, 24.361], [0.483, 6.065, 20.983], [1.482, 6.054, 24.781], [6.053, 0.756, 19.018], [1.482, 2.561, 24.774], [5.706, 2.511, 20.862], [0.705, 0.812, 19.212], [7.206, 2.508, 19.36], [2.918, 6.059, 23.249], [8.168, 9.559, 23.258], [4.285, 2.56, 24.718], [9.88, 4.31, 20.673], [6.726, 2.558, 24.778], [1.582, 9.975, 17.335], [6.756, 6.0, 17.342], [8.17, 2.558, 23.257], [9.793, 7.762, 20.676], [2.917, 2.56, 23.244], [3.184, 2.759, 20.94], [8.412, 2.529, 21.085], [9.58, 7.806, 22.776], [4.364, 10.287, 16.695], [1.916, 6.144, 19.541], [7.316, 9.593, 19.389], [4.327, 7.807, 22.766], [6.267, 0.681, 16.18], [6.041, 4.162, 19.109], [8.582, 5.896, 14.411], [5.529, 8.206, 13.942], [8.728, 7.224, 15.992], [10.382, 2.571, 17.364], [8.79, 2.763, 16.274], [2.787, 0.79, 16.79], [0.838, 3.47, 15.641], [10.147, 0.425, 17.248], [3.791, 9.556, 12.865], [0.447, 2.563, 20.953], [8.37, 9.691, 17.138], [4.519, 1.575, 12.334], [6.496, 9.058, 15.639], [3.273, 7.938, 12.002], [2.997, 2.531, 17.605], [4.546, 7.172, 16.28], [6.419, 6.32, 14.667], [3.554, 4.218, 17.171], [9.52, 1.248, 15.326], [0.744, 7.759, 19.13], [3.296, 7.973, 18.912], [4.503, 8.546, 17.469], [3.835, 7.053, 13.549], [5.805, 8.316, 18.744], [3.514, 5.243, 14.321], [0.754, 9.698, 14.292], [0.6, 1.019, 14.21], [0.428, 9.526, 20.912]]}, "structure_after_r2SCAN": {"cell_angstrom": [10.5, 10.5, 30.0], "elements": "O O O O Si Si O Si Si Si Si O O Si O O O O Si O O O Si O O O Si Si O Si Si Si Si O O O O Si O O O Si O Si O O O O Si O O O O O O Si Si O Si O O O O O Si O O O O Si O O Hf O O O O O O O O O O O O O O Hf O Hf O Hf O O Hf O O O O O Hf Hf O Hf O O O O O Hf O Hf Hf Hf O Hf O Hf O Hf O O O O O O Hf Hf Hf O Hf O O O Hf Hf Hf O O O O Hf Hf O In O In In O O Ga Ga In In O O O O O Ga O O O Ga O O O Ga O O In O Ga O", "tags": "111001101011111101001001001001000101011101111011100000110100111010100101112111121122211222112212121121212222222112221212121211122212112121121112111111111111111111111111111111", "positions_angstrom": [[1.597, 3.26, 10.812], [9.582, 7.472, 10.803], [2.958, 3.897, 12.986], [1.158, 9.436, 7.295], [10.282, 9.322, 8.101], [8.18, 8.781, 15.82], [2.042, 1.326, 12.605], [3.871, 9.848, 6.609], [1.789, 2.984, 12.406], [7.702, 5.45, 6.561], [4.114, 0.106, 9.44], [8.453, 5.164, 12.537], [0.999, 5.656, 11.188], [10.098, 9.01, 13.534], [6.511, 8.782, 12.281], [10.281, 7.33, 13.286], [6.388, 6.367, 6.362], [7.321, 2.379, 17.046], [8.786, 3.986, 8.954], [4.925, 8.612, 6.439], [10.306, 4.43, 9.214], [4.45, 1.598, 8.931], [5.206, 7.167, 7.122], [7.933, 9.531, 10.228], [5.641, 7.363, 8.687], [8.546, 9.056, 5.521], [3.386, 0.509, 12.119], [4.771, 2.083, 7.418], [7.656, 3.997, 5.826], [1.22, 4.598, 9.935], [1.164, 9.407, 5.683], [3.706, 4.853, 8.018], [9.131, 0.048, 5.924], [4.802, 4.932, 9.206], [3.899, 6.18, 7.082], [8.039, 3.711, 10.347], [9.299, 10.493, 7.554], [7.337, 4.565, 11.557], [2.314, 5.018, 15.89], [1.526, 8.146, 11.663], [9.624, 7.906, 7.641], [9.388, 9.09, 10.7], [2.994, 0.147, 10.596], [5.78, 6.19, 16.053], [5.418, 9.974, 10.139], [0.422, 7.996, 5.275], [6.956, 0.883, 11.842], [4.108, 7.035, 10.72], [5.299, 6.323, 9.926], [3.931, 3.467, 7.186], [6.352, 2.299, 7.285], [4.395, 0.877, 6.374], [0.125, 0.099, 5.218], [2.744, 9.601, 5.424], [8.765, 9.273, 14.399], [6.074, 1.924, 12.728], [9.46, 7.758, 6.005], [9.74, 9.733, 12.134], [7.792, 2.586, 6.632], [8.871, 6.288, 5.785], [6.465, 5.802, 10.932], [4.952, 4.751, 15.86], [6.394, 3.475, 12.353], [8.246, 1.367, 5.642], [6.67, 9.924, 11.168], [8.867, 2.793, 7.843], [6.206, 1.683, 14.315], [2.251, 5.004, 8.716], [7.91, 5.144, 8.166], [0.369, 7.048, 11.683], [3.472, 9.816, 8.197], [0.002, 9.572, 9.651], [1.946, 2.631, 19.342], [0.51, 2.974, 13.446], [1.587, 9.714, 24.676], [3.288, 9.585, 21.001], [1.95, 1.725, 15.337], [8.406, 7.894, 19.17], [5.901, 9.709, 20.831], [6.83, 6.216, 24.679], [3.278, 0.83, 19.195], [3.613, 5.049, 18.771], [1.902, 7.964, 22.86], [9.645, 9.719, 24.627], [9.641, 6.223, 24.634], [8.65, 4.42, 19.017], [1.08, 4.513, 19.112], [5.682, 0.966, 24.248], [4.432, 4.473, 22.666], [8.274, 6.219, 23.157], [8.69, 0.932, 19.025], [4.726, 8.07, 20.507], [4.432, 0.966, 22.661], [7.158, 4.468, 22.863], [7.385, 6.036, 19.155], [7.156, 0.967, 22.863], [3.309, 6.297, 20.978], [4.388, 6.226, 24.624], [5.844, 6.344, 20.502], [8.567, 6.13, 21.006], [5.686, 4.468, 24.251], [4.764, 0.918, 20.525], [7.156, 7.968, 22.866], [4.751, 4.506, 20.484], [1.905, 0.966, 22.859], [9.684, 0.967, 22.673], [9.644, 2.717, 24.628], [6.831, 9.718, 24.679], [1.902, 4.47, 22.854], [3.02, 9.715, 23.143], [4.389, 9.718, 24.616], [9.909, 0.975, 20.641], [1.931, 9.688, 19.359], [0.439, 0.966, 24.254], [9.683, 4.47, 22.674], [5.682, 7.967, 24.252], [8.53, 9.739, 21.007], [0.44, 4.466, 24.255], [9.398, 4.411, 15.402], [0.437, 7.964, 24.258], [0.575, 6.216, 20.887], [1.586, 6.212, 24.677], [6.127, 0.905, 18.913], [1.587, 2.719, 24.67], [5.8, 2.655, 20.76], [0.79, 0.965, 19.123], [7.287, 2.661, 19.258], [3.022, 6.217, 23.146], [8.272, 9.718, 23.155], [4.389, 2.718, 24.615], [9.971, 4.461, 20.565], [6.83, 2.717, 24.675], [1.646, 10.101, 17.267], [6.76, 6.164, 17.279], [8.274, 2.717, 23.154], [9.88, 7.913, 20.575], [3.021, 2.719, 23.141], [3.278, 2.917, 20.846], [8.505, 2.685, 20.98], [9.684, 7.964, 22.673], [4.412, 10.408, 16.611], [1.992, 6.292, 19.442], [7.406, 9.739, 19.281], [4.431, 7.966, 22.663], [6.325, 0.783, 16.114], [6.127, 4.312, 19.022], [8.605, 6.02, 14.346], [5.492, 8.336, 13.935], [8.754, 7.306, 15.968], [10.415, 2.698, 17.278], [8.834, 2.871, 16.168], [2.848, 0.916, 16.713], [0.876, 3.6, 15.576], [10.215, 0.562, 17.158], [3.778, 9.614, 12.849], [0.539, 2.715, 20.861], [8.444, 9.795, 17.1], [4.537, 1.61, 12.27], [6.554, 9.173, 15.609], [3.273, 7.998, 11.952], [3.053, 2.669, 17.513], [4.581, 7.312, 16.183], [6.451, 6.45, 14.59], [3.6, 4.354, 17.079], [9.558, 1.343, 15.242], [0.811, 7.911, 19.041], [3.367, 8.108, 18.82], [4.554, 8.679, 17.378], [3.833, 7.136, 13.51], [5.865, 8.499, 18.648], [3.595, 5.298, 14.212], [0.816, 9.791, 14.204], [0.642, 1.115, 14.14], [0.52, 9.682, 20.824]]}, "run_times": ["melt and quench of 2 cells with the learned potential PET-MAD, 64 runs (174 atoms): 2,272 to 5,808 s each on 4 vCPUs (AMD EPYC, Intel Xeon).", "r²SCAN relaxation, 127 runs (174 atoms): 98 to 1,355 s each on 16 vCPUs (AMD EPYC, Intel Xeon).", "HSE06 single point, 4 runs (174 atoms): 565 to 763 s each on 16 vCPUs (AMD EPYC)."]}